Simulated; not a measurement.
{"material": "amorphous SiO₂/largely crystalline HfO₂ with an oxide layer of 75% Be and 25% Tb", "family": "dipole layers between amorphous silica and largely crystalline hafnia", "design": {"dopant": "Be", "codopant": "Tb", "share": 25}, "added_cations_1e14_per_cm2": {"Be": 5.44, "Tb": 1.81}, "method": "Learned potentials made this structure. NEP89 quenched the two films, and PET-MAD relaxed them, and then, with every mass set to 25 u, melted the middle of the stack at 5000 K, held it at 3200 K for 4.5 ps, cooled it to 1400 K in 9 ps and then to 100 K, and relaxed it. r²SCAN in our DFT code at 500 eV (PAW, Γ point, dipole correction) then relaxed it for up to 12 steps, towards 0.12 eV/Å. Atoms tagged 0 stayed where the potentials put them, and those tagged 2 moved as one body. The undoped stacks' and crystalline oxides' values were calculated beforehand in our DFT code, with the same PAW files. A threshold shift is the vacuum step of a blank, which is the same stack with a layer of HfO₂, less this stack's. The learned potential is poor for open 4f shells, so it melted Y in place of Tb, and only the DFT relaxation tells the two apart. There Tb is trivalent, with its 4f electrons held in the core, so their levels are left out of the gap.", "check_against_measurements": "This method missed its check: for six elements, differences between mean shifts were 0.32 V off, where 0.25 was allowed and predicting no change gives 0.44. That supports a large change's direction, and not its size. The other quantities are unchecked. No measured shift was compared for Be. No measured shift was compared for Tb.", "limits": "There is no silicon channel, gate metal or fixed charge, and the layer was put at the interface by hand. The potentials have no explicit long-range electrostatics. PET-MAD's energies favour large dipoles more than r²SCAN's do, so it probably exaggerates differences between layers. The slab's free faces can set its gap. The melt's height is fixed by an assumed volume for each oxide, which the added thickness mostly repeats.", "note": "This is one small glass. Its step scatters from glass to glass by 0.6 to 1.2 V, depending on the layer, so only the mean of many is a prediction. A state's shares are as our DFT code divides it among the atoms, and another division would give other shares.", "caution": "Some of these results are doubtful; see the notes after them.", "zero_of_the_shifts": "The blank only adds HfO₂ to HfO₂, which should shift nothing, yet its vacuum step lies 0.26 ± 0.05 V from that of the stack with no layer, for an unknown cause. So the zero of these shifts is unsure by about that much, and those from the blank were mostly more negative than the measured ones. This layer's mean shift is negative from the blank and positive from the stack with no layer, so the calculation doesn't show which way it moves a threshold.", "threshold_shift_of_all_cells_V": {"mean": -0.131, "standard_error": 0.073, "cells": 128, "mean_from_the_stack_with_no_layer": 0.133}, "r2SCAN": {"vacuum_step_hafnia_less_silica_eV": -0.973, "slab_gap_eV": 4.039, "highest_filled_state_shares": {"Si": 0.0, "O": 0.93, "Hf": 0.07, "Be": 0.0, "Tb": 0.0}, "lowest_empty_state_shares": {"Si": 0.01, "O": 0.41, "Hf": 0.58, "Be": 0.0, "Tb": 0.0}, "threshold_shift_V": -0.628, "largest_force_left_eV_per_angstrom": 0.106, "dopants": {"Be": {"effective_coordination_number": 3.38, "oxygen_bond_angstrom": 1.587, "share_of_its_oxygens_on_Si": 0.24, "share_of_its_oxygens_on_Hf": 0.71}, "Tb": {"effective_coordination_number": 4.98, "oxygen_bond_angstrom": 2.234, "share_of_its_oxygens_on_Si": 0.33, "share_of_its_oxygens_on_Hf": 0.67}}, "Si_O_Si_bridges": 42, "oxygens_on_one_Si": 11, "O_O_bonds": 0}, "structure_from_the_learned_potentials": {"cell_angstrom": [10.5, 10.5, 28.0], "elements": "Si Si Si Si O Si O O O O O O O O Si O Si O O O O Si Si O Si O Si Si O Si O Si O O Si O O Si Si O Si O O O Si O Si O O O O O O O O Si O O O Si O O O O O O Si O O O Si O O O O Hf Hf Hf O O Hf O Hf O Hf O O Hf O O Hf Hf O O Hf Hf O O Hf Hf O O O O Hf O O Hf O Hf O O Hf O O O O O O O Hf O O O O Hf Hf O O O O O Hf Hf O O O O O O O O Hf Hf Be Be Be O O O O O O O O Tb Be O Be Be Tb", "tags": "10110101010010101001100110010000001010010001110011011111001011010101111012222222211112211112212111111122111221212121221211121121221112221212222211111111111111111", "positions_angstrom": [[5.793, 1.463, 14.649], [0.029, 0.477, 6.235], [6.373, 2.805, 11.813], [1.286, 0.881, 9.814], [0.359, 4.674, 5.596], [9.15, 2.329, 10.946], [9.82, 3.483, 7.618], [7.587, 1.539, 11.207], [0.684, 6.24, 7.806], [6.74, 9.554, 11.745], [0.181, 1.954, 5.584], [3.672, 9.9, 7.888], [10.054, 7.312, 10.156], [10.15, 7.222, 5.607], [4.591, 3.926, 9.534], [7.643, 7.976, 5.685], [10.313, 6.093, 9.167], [6.54, 6.491, 7.483], [8.519, 3.264, 5.315], [5.997, 0.001, 9.342], [1.982, 8.614, 11.818], [5.299, 6.483, 8.495], [2.772, 0.63, 7.286], [7.036, 4.192, 12.157], [7.134, 10.445, 10.523], [7.267, 3.893, 7.538], [9.726, 9.904, 8.756], [1.809, 4.65, 10.925], [4.418, 3.445, 7.987], [9.18, 8.419, 6.112], [9.658, 9.838, 5.436], [4.358, 3.107, 6.416], [4.987, 6.878, 5.404], [2.139, 1.494, 8.514], [0.602, 2.953, 13.143], [1.559, 10.446, 6.444], [6.714, 2.242, 15.713], [0.732, 6.16, 6.176], [6.57, 6.749, 5.895], [5.153, 7.988, 9.102], [3.713, 6.039, 6.067], [9.44, 8.628, 7.731], [3.912, 6.239, 7.671], [5.344, 2.875, 10.547], [4.657, 9.525, 9.213], [4.729, 7.591, 14.748], [8.556, 4.02, 8.492], [9.779, 0.637, 7.68], [5.828, 2.016, 13.09], [0.656, 4.011, 14.319], [2.232, 6.563, 5.674], [10.418, 1.692, 10.198], [5.46, 5.312, 9.586], [10.268, 7.584, 12.609], [8.455, 3.329, 9.915], [1.351, 7.321, 12.493], [7.074, 5.351, 5.244], [8.817, 5.601, 8.815], [9.606, 2.771, 12.418], [9.993, 3.36, 6.007], [0.537, 4.84, 9.957], [2.124, 0.728, 11.186], [3.708, 4.437, 5.719], [0.704, 9.904, 9.42], [3.584, 1.677, 6.327], [1.578, 3.426, 11.936], [7.146, 3.866, 5.913], [3.131, 4.267, 10.102], [4.01, 9.669, 10.696], [8.558, 10.089, 9.845], [2.885, 9.936, 11.838], [5.812, 2.971, 5.683], [0.541, 5.437, 19.135], [0.752, 6.647, 22.703], [7.755, 6.647, 22.696], [4.255, 0.028, 21.225], [6.004, 2.693, 22.326], [7.754, 0.03, 21.227], [6.004, 4.163, 20.933], [9.506, 6.692, 20.74], [9.503, 2.692, 22.332], [1.078, 1.536, 13.739], [2.46, 6.285, 18.557], [4.379, 4.915, 15.503], [2.361, 0.776, 15.012], [6.006, 6.691, 20.74], [9.505, 4.164, 20.942], [7.941, 5.678, 15.851], [2.111, 4.401, 17.3], [4.286, 5.498, 19.08], [5.846, 6.932, 18.648], [7.755, 5.278, 21.222], [7.75, 3.84, 22.753], [9.495, 6.184, 17.285], [0.755, 5.28, 21.228], [9.615, 9.812, 15.645], [4.376, 0.182, 19.062], [7.631, 7.856, 18.798], [2.668, 9.563, 18.512], [2.965, 8.232, 15.247], [1.951, 6.04, 11.727], [6.67, 5.882, 14.271], [2.501, 1.444, 20.743], [2.503, 9.416, 20.942], [9.516, 0.882, 18.464], [7.933, 2.463, 18.251], [9.608, 9.28, 17.521], [0.752, 0.03, 21.228], [6.006, 1.44, 20.742], [3.839, 3.398, 16.506], [2.5, 6.694, 20.744], [1.256, 8.01, 18.727], [4.254, 5.279, 21.224], [4.214, 1.831, 15.106], [4.256, 6.645, 22.698], [4.979, 2.846, 17.977], [9.503, 9.415, 20.936], [4.255, 3.838, 22.751], [9.144, 1.108, 16.386], [6.005, 9.412, 20.936], [6.06, 1.429, 18.737], [0.867, 0.11, 19.072], [7.704, 5.223, 19.15], [0.754, 1.398, 22.703], [6.252, 6.406, 16.74], [9.586, 7.576, 18.748], [2.504, 2.692, 22.328], [4.014, 7.968, 18.555], [7.753, 9.089, 22.753], [0.751, 9.09, 22.754], [9.414, 6.253, 14.694], [3.068, 9.84, 16.537], [9.267, 4.281, 18.418], [2.503, 7.943, 22.33], [4.255, 9.087, 22.752], [0.754, 3.84, 22.756], [8.678, 3.938, 16.425], [7.754, 1.397, 22.702], [3.281, 10.1, 13.429], [4.253, 1.396, 22.697], [2.504, 4.165, 20.939], [9.504, 1.443, 20.746], [6.005, 7.941, 22.326], [9.503, 7.941, 22.326], [7.234, 5.565, 12.817], [8.044, 2.42, 16.511], [9.086, 7.339, 13.636], [0.08, 2.7, 18.281], [1.789, 7.095, 14.05], [6.074, 10.396, 14.679], [7.703, 0.158, 19.126], [2.108, 2.054, 16.55], [8.019, 6.859, 12.365], [1.002, 9.664, 15.128], [8.503, 8.646, 14.476], [0.838, 5.639, 15.556], [1.36, 2.999, 17.509], [2.375, 6.95, 16.589], [5.31, 6.126, 15.25], [9.268, 7.241, 11.451], [6.457, 8.605, 13.632]]}, "structure_after_r2SCAN": {"cell_angstrom": [10.5, 10.5, 28.0], "elements": "Si Si Si Si O Si O O O O O O O O Si O Si O O O O Si Si O Si O Si Si O Si O Si O O Si O O Si Si O Si O O O Si O Si O O O O O O O O Si O O O Si O O O O O O Si O O O Si O O O O Hf Hf Hf O O Hf O Hf O Hf O O Hf O O Hf Hf O O Hf Hf O O Hf Hf O O O O Hf O O Hf O Hf O O Hf O O O O O O O Hf O O O O Hf Hf O O O O O Hf Hf O O O O O O O O Hf Hf Be Be Be O O O O O O O O Tb Be O Be Be Tb", "tags": "10110101010010101001100110010000001010010001110011011111001011010101111012222222211112211112212111111122111221212121221211121121221112221212222211111111111111111", "positions_angstrom": [[5.743, 1.332, 14.599], [0.029, 0.477, 6.235], [6.378, 2.787, 11.782], [1.273, 0.885, 9.798], [0.359, 4.674, 5.596], [9.133, 2.326, 10.929], [9.82, 3.483, 7.618], [7.576, 1.523, 11.162], [0.684, 6.24, 7.806], [6.732, 9.547, 11.67], [0.181, 1.954, 5.584], [3.672, 9.9, 7.888], [10.132, 7.317, 10.085], [10.15, 7.222, 5.607], [4.58, 3.923, 9.533], [7.643, 7.976, 5.685], [10.323, 6.057, 9.146], [6.54, 6.491, 7.483], [8.519, 3.264, 5.315], [6.028, 0.007, 9.264], [2.01, 8.566, 11.58], [5.299, 6.483, 8.495], [2.772, 0.63, 7.286], [7.075, 4.17, 12.043], [7.133, 10.451, 10.472], [7.267, 3.893, 7.538], [9.726, 9.904, 8.756], [1.766, 4.604, 10.875], [4.418, 3.445, 7.987], [9.18, 8.419, 6.112], [9.658, 9.838, 5.436], [4.358, 3.107, 6.416], [4.987, 6.878, 5.404], [2.139, 1.494, 8.514], [0.59, 2.874, 13.082], [1.559, 10.446, 6.444], [6.578, 1.98, 15.84], [0.732, 6.16, 6.176], [6.57, 6.749, 5.895], [5.169, 7.988, 9.099], [3.713, 6.039, 6.067], [9.44, 8.628, 7.731], [3.912, 6.239, 7.671], [5.306, 2.853, 10.549], [4.687, 9.531, 9.178], [4.658, 7.495, 14.48], [8.556, 4.02, 8.492], [9.779, 0.637, 7.68], [5.927, 2.022, 13.107], [0.771, 3.853, 14.307], [2.232, 6.563, 5.674], [10.405, 1.686, 10.194], [5.454, 5.308, 9.586], [10.215, 7.775, 12.47], [8.438, 3.303, 9.887], [1.272, 7.368, 12.316], [7.074, 5.351, 5.244], [8.817, 5.601, 8.815], [9.568, 2.79, 12.397], [9.993, 3.36, 6.007], [0.5, 4.761, 9.895], [2.142, 0.718, 11.138], [3.708, 4.437, 5.719], [0.704, 9.906, 9.403], [3.584, 1.677, 6.327], [1.553, 3.369, 11.869], [7.146, 3.866, 5.913], [3.119, 4.284, 10.081], [4.07, 9.707, 10.661], [8.573, 10.07, 9.848], [2.882, 9.898, 11.74], [5.812, 2.971, 5.683], [0.519, 5.485, 18.816], [0.758, 6.669, 22.391], [7.762, 6.669, 22.384], [4.262, 0.05, 20.913], [6.011, 2.715, 22.014], [7.761, 0.052, 20.915], [6.011, 4.185, 20.621], [9.513, 6.714, 20.428], [9.51, 2.714, 22.02], [0.98, 1.4, 13.575], [2.474, 6.296, 18.278], [4.426, 4.824, 15.243], [2.299, 0.755, 14.9], [6.012, 6.713, 20.428], [9.512, 4.185, 20.63], [7.948, 5.756, 15.602], [2.143, 4.398, 17.086], [4.306, 5.534, 18.778], [5.836, 6.992, 18.352], [7.762, 5.3, 20.911], [7.757, 3.862, 22.441], [9.528, 6.234, 16.922], [0.761, 5.302, 20.916], [9.541, 9.822, 15.435], [4.387, 0.204, 18.753], [7.642, 7.878, 18.469], [2.647, 9.587, 18.261], [2.961, 8.241, 15.006], [1.817, 6.008, 11.654], [6.651, 5.934, 14.018], [2.508, 1.466, 20.431], [2.51, 9.438, 20.63], [9.526, 0.913, 18.213], [7.99, 2.518, 18.06], [9.597, 9.324, 17.296], [0.759, 0.052, 20.917], [6.013, 1.462, 20.431], [3.84, 3.387, 16.32], [2.507, 6.716, 20.433], [1.246, 8.037, 18.439], [4.261, 5.301, 20.912], [4.169, 1.751, 14.947], [4.263, 6.667, 22.387], [4.938, 2.922, 17.838], [9.51, 9.437, 20.625], [4.262, 3.86, 22.439], [9.117, 1.15, 16.133], [6.012, 9.434, 20.624], [6.042, 1.427, 18.381], [0.874, 0.145, 18.783], [7.73, 5.294, 18.838], [0.76, 1.42, 22.392], [6.204, 6.441, 16.446], [9.601, 7.577, 18.463], [2.511, 2.714, 22.017], [4.013, 8.003, 18.284], [7.76, 9.111, 22.441], [0.758, 9.112, 22.442], [9.404, 6.026, 14.282], [3.067, 9.827, 16.294], [9.242, 4.285, 18.124], [2.51, 7.964, 22.018], [4.262, 9.109, 22.441], [0.761, 3.862, 22.444], [8.512, 3.955, 16.146], [7.761, 1.419, 22.39], [3.221, 9.992, 13.337], [4.26, 1.418, 22.386], [2.511, 4.187, 20.628], [9.51, 1.465, 20.434], [6.011, 7.963, 22.014], [9.51, 7.963, 22.014], [7.28, 5.567, 12.622], [8.014, 2.41, 16.359], [9.078, 7.282, 13.45], [0.082, 2.743, 18.018], [1.706, 7.152, 13.868], [6.031, 10.271, 14.547], [7.701, 0.186, 18.822], [2.105, 2.018, 16.41], [8.021, 6.878, 12.141], [0.922, 9.649, 15.014], [8.461, 8.434, 14.45], [0.815, 5.646, 15.345], [1.382, 3.024, 17.307], [2.395, 6.935, 16.338], [5.292, 6.083, 15.013], [9.25, 7.348, 11.305], [6.436, 8.45, 13.484]]}, "notes_on_the_results": {"known_limit": "Where our DFT code holds a lanthanide's 4f shell in the core, it uses pslibrary's PAW files with an added f projector. That projector was set by agreement with VASP, so a repeat in VASP isn't wholly independent. "}, "run_times": ["melt and quench of 2 cells with the learned potential PET-MAD, 64 runs (161 atoms): 2,638 to 6,477 s each on 4 vCPUs (AMD EPYC, Intel Xeon).", "r²SCAN relaxation in our DFT code, 128 runs (161 atoms): 132 to 972 s each on 16 vCPUs (AMD EPYC, Intel Xeon).", "HSE06 single point in our DFT code, 4 runs (161 atoms): 801 to 875 s each on 16 vCPUs (AMD EPYC, Intel Xeon)."]}